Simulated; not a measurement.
{"formula": "MnInCrO4", "space_group": "Imma", "property": "magnetic ordering temperature, exchange couplings and magnons", "method": {"name": "r²SCAN+U (U = 1.7 eV on Mn and 1 eV on Cr) fit to collinear orders' energies, with a classical Monte Carlo", "program": "The DFT code and UppASD 6.0.2", "known_error": "On oxides and fluorides with a U it was mostly too low, and came within a quarter of the measured ordering temperature for 7 of 9 in our first test but only 1 of 11 in a second, where it gave 0.1 to 2 times the measured one, and it was far too high for a ferromagnetic iodide."}, "notes": ["These values belong to the calculated collinear order, which may well not be the real one, and another order would have others.", "The couplings are from the energies of collinear orders, with the relaxed crystal held. 23 runs were made, in cells of up to 28 atoms. The k-meshes have 30 to 64 points.", "The Curie–Weiss temperature is much rougher than an ordering temperature, and can have the wrong sign where couplings compete.", "A coupling's neighbours are the number of such pairs that an atom of its first site has, on average.", "With a U the couplings and magnons may still be too strong. Classical spins order too low, which can hide that in the temperature.", "The remaining notes are on the crystal's structure and ground state.", "In our tests on oxides, the gap in r²SCAN with a U missed measured ones by 0.5 eV on average, and was about as often too wide as too narrow.", "r²SCAN+U can choose the wrong magnetic order, or give one to a crystal that really has none."], "caution": "Some of these results are doubtful; see the notes after them.", "values": {"neel_temperature_K": null, "mean_field_temperature_K": null, "curie_weiss_temperature_K": -83, "model_keeps_the_order": null, "magnon_bandwidth_meV": null, "mean_spins_with_what_they_induce_μB": {"Mn": 5.0, "Cr": 3.0}, "chief_couplings": [{"pair": "Cr–Cr", "distance_Å": 3.04, "neighbours": 2, "spins": "parallel", "J_meV": 0.4}, {"pair": "Cr–Cr", "distance_Å": 5.4, "neighbours": 4, "spins": "half opposed", "J_meV": -0.16}, {"pair": "Cr–Cr", "distance_Å": 6.19, "neighbours": 4, "spins": "half opposed", "J_meV": -0.27}, {"pair": "Mn–Cr", "distance_Å": 3.64, "neighbours": 2, "spins": "opposed", "J_meV": -2.76}, {"pair": "Mn–Cr", "distance_Å": 3.66, "neighbours": 4, "spins": "half opposed", "J_meV": -1.67}, {"pair": "Mn–Cr", "distance_Å": 5.63, "neighbours": 2, "spins": "opposed", "J_meV": -0.15}, {"pair": "Mn–Mn", "distance_Å": 3.73, "neighbours": 2, "spins": "opposed", "J_meV": -4.74}, {"pair": "Mn–Mn", "distance_Å": 3.85, "neighbours": 2, "spins": "half opposed", "J_meV": -1.38}, {"pair": "Mn–Mn", "distance_Å": 6.08, "neighbours": 2, "spins": "parallel", "J_meV": -0.54}, {"pair": "Mn–Mn", "distance_Å": 6.19, "neighbours": 8, "spins": "half opposed", "J_meV": -0.08}]}, "structure": {"cell": {"a": 6.075, "b": 6.29, "c": 8.777}, "sites": [["Mn", "4e", 0, 0.25, 0.6263], ["In", "4a", 0, 0, 0], ["Cr", "4c", 0.25, 0.25, 0.25], ["O", "8h", 0, 0.0344, 0.247], ["O", "8i", 0.2393, 0.25, 0.021]], "relaxed_in": "r²SCAN+U (U = 1.7 eV on Mn and 1 eV on Cr)", "starting_structure": "a calculated one from the Alexandria database"}, "ground_state": {"method": "r²SCAN+U", "program": "dft", "energy_above_hull_meV_per_atom": 36, "magnetic_order": "antiferromagnetic"}, "notes_on_the_results": {"notes": ["They are fitted to E = −Σ J e·e over pairs of unit vectors, so a positive J favours parallel spins. There are 16 couplings, out to 6.3 Å, which take in those of longer bonds. Of the couplings, 6 are too small to tell from none, and taken as none. The fit misses the energies by 0.13 meV per spin, where those energies span 15 meV per spin. With only 7 of the couplings it misses by 0.31, so the others may be standing in for something else, and the results are rough.", "All of one atom's couplings add up to: Mn +14.2, Cr +6.62 meV. In such a sum each counts as positive where it favours this order. In the model, parallel spins lie 15 meV per spin above this order, with the structure held.", "Cooled in UppASD, the model ends in a spiral or canted state, 0.23 meV per spin below this order. That gain is 4.2% of the cooled state's energy. In that state the Mn–Cr pairs at 3.66 Å that are parallel in this order have a mean cosine of −0.18, and the Mn–Cr pairs at 3.66 Å that are opposed in this order have a mean cosine of −0.26. The gain is under twice what the fit misses its own energies by, so it doesn't show which state is really lower.", "In a classical Monte Carlo (UppASD) the cooled state orders at 19 K, against 46 K in mean field. Since that state isn't the collinear order that was calculated, neither of its temperatures is given as a value.", "With the same couplings, quantum spins that all had one S would have mean-field and Curie–Weiss temperatures (S + 1)/S times as large as these classical ones. But the model's moments differ in size, and if the real spins do too, no such factor holds."]}, "run_times": {"this_property": ["r²SCAN+U single point, 14 runs (28 atoms, spin-polarised): from 9 s to 18 s (both of those: 30 k-points) on 16 vCPUs, summing to 3.0 min.", "r²SCAN+U single point, 9 runs (spin-polarised): from 17 s (14 atoms, 4×4×4 k-mesh) to 52 s (28 atoms, 36 k-points) on 4 vCPUs (AMD EPYC), summing to 4.5 min.", "UppASD, classical Heisenberg Monte Carlo temperature scan with the model's ground state (8 spins and 80 couplings per cell, supercells of some thousands of spins): 71 s on 16 vCPUs (AMD EPYC).", "Together these used 85 vCPU-minutes."]}}